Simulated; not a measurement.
{"film": "amorphous In–Ga–Zn oxide (In:Ga:Zn = 4:1:1)", "defect": "one added H", "method": "Plane-wave PAW DFT in VASP 6.6.1, with the potentials In_d, Ga_d_GW, Zn, O and H, at 450 eV, in a periodic amorphous cell of about 72 metal atoms, made self-consistent at the one k-point (¼, ¼, ¼). Each run begins with a rough one in PBEsol, which in a charged cell gives a BRMIX warning, as it starts from neutral atoms. Every run is a single point at a structure that r²SCAN relaxed in our DFT code, in a cell that a learned potential had quenched. A defect's structure is a minimum from a search about one site. It needn't be the lowest there, nor its charge the stable one. The cell has one defect for about 100 O, and a uniform background cancels any charge. Its O are matched to the perfect film's by the least movement, which also names any vacant site, and a distance from the defect is from the nearest of that site and its H. The O K edge is the absorption of X-rays by one O's 1s electron, in the dipole approximation, as the mean of three polarisations. The cell is made self-consistent, without spin, with a whole 1s electron or half of one taken from that O and from the cell, in the meta-GGA r²SCAN or LAK. With that density held, the empty levels are found at four special k-points. A line's energy is its level, plus the cost in total energy of the whole hole in the same functional, plus one constant for each method, which puts crystalline ZnO's highest peak at 537.6 eV, the median of seven published spectra, which span 1.1 eV. Lines are Gaussians, 1 eV wide at half height, and there are no vibrations or excitations of a second electron. Everything is for 528 to 548 eV. The edge is where the cross-section first reaches 0.25 Mb, the mean energy is weighted by it, and a peak is a maximum that stands out by 3% of the highest. An initial-state shift is the depth of r²SCAN's 1s level with no hole, less the mean in the perfect cell. For that, the levels of the half of the atoms that lie furthest from the defect are aligned with the perfect cell's. The O is the hydroxyl's, or at a vacancy the one within 4 Å whose level the vacancy changes most, up or down. It's compared with the O at the same site of the perfect film. A film's spectrum would be the mean over all its O. The initial-state shifts aren't corrected for the charged defect's periodic images or background. In, Ga and Zn count as bonded to O within 2.65, 2.35 and 2.5 Å, and to H within 2.45, 2.2 and 2.25, and H to O within 1.3.", "film's_making": "The film is modelled by 7 cubic, periodic and stoichiometric cells of 174 atoms, with no surface and no hydrogen of their own. A learned potential cooled each from a melt, at 10 K/ps from 1,900 to 700 K, at no pressure. 1 more of this film's cells was dropped for beginning to crystallise. r²SCAN relaxed the cells to zero pressure, though a cube keeps a shear stress of about 1 GPa, and aged them: it put a vacancy (neutral, and +2) or a proton at each O, or a hydride beside each metal atom, relaxed, undid that and relaxed again, and kept any form that was over 0.04 eV lower with no O–O or metal–metal bond. A wider search can still find lower ones. A sputtered or ALD film isn't made so, and its structure may differ.", "known_errors": "At three sites in r²SCAN with a whole hole, a 3×3×3 mesh in place of the four k-points changed the cross-section by 1% on average, and moved the edge and peaks by at most 0.1 eV, though a faint peak can come or go. No larger cell was tried, and no second code has repeated a spectrum.", "lab_check": "Six measured peaks of crystalline β-Ga₂O₃, In₂O₃ and Mg(OH)₂ were compared with our nearest ones. On the scale that we had fixed beforehand, from the highest peaks of ZnO and MgO, r²SCAN's with a whole hole were 1.0 eV off on average, or 30% of the peaks' spacing, which misses our bar of 15%. That matched different peaks of MgO, so after seeing the spectra we set the scale here on ZnO alone. On it the miss is 0.5 eV (15%) with a whole hole in either functional, which is no fresh test. Half a hole does as well on the oxides, but gives no separate first peak in the hydroxide. The heights weren't checked, and we found no measured spectrum of a film like these or of a defect.", "series": "O K edges: added H atoms in amorphous In–Ga–Zn oxide (In:Ga:Zn = 4:1:1)", "cell": {"name": "cell 1, site 134", "atoms_with_no_defect": "In48 Ga12 Zn12 O102", "side_Å": 13.16, "film's_density_g/cm³": 6.37}, "charge": "+1", "hydrogen_is": "a hydroxyl", "atoms_within_4_Å_of_the_defect_or_described_below,_by_their_numbers_in_this_cell,_xyz_in_Å": "H 174: 0.00 0.00 0.00; O 120: 0.39 0.71 0.56; O 143: -1.15 -1.30 -0.89; O 82: 1.43 -1.77 0.53; O 106: -0.51 1.77 -1.78; In 18: 1.81 -0.03 1.95; In 19: 1.20 2.35 -0.66; In 20: -2.73 -0.68 0.40; O 167: -2.01 0.23 2.22; In 4: -0.89 2.09 2.02; In 14: 0.01 -3.10 -0.42; In 17: 2.83 -1.04 -0.87; O 81: 2.75 1.09 -1.59; O 134: 0.33 0.84 3.39; O 138: 0.62 3.26 1.25; In 23: -2.36 2.53 -1.17; O 123: -0.53 -1.98 3.18; O 124: -3.62 0.88 -0.64; O 96: 3.70 -0.07 0.80; O 165: -2.25 3.11 0.85; In 12: -1.88 -2.11 -2.77", "about_this_form": ["This form is a minimum in r²SCAN, but not in HSE06. Relaxing it in HSE06 in our DFT code led to another structure, with a move of 0.8 Å and a formation energy about 0.1 eV lower. All values here, HSE06's included, are at r²SCAN's structure.", "The film doesn't go back once this defect is undone, so its changes include a lasting rearrangement."], "O": "atom 120", "is": "a hydroxyl's O", "neighbours_(and_how_many_O_each_metal_has)": "In at 2.12 Å (6 O), In at 2.20 Å (6 O), In at 2.38 Å (6 O); H at 0.984 Å", "from_the_defect_Å": 0.98, "in_the_perfect_film": "In at 2.06 Å (5 O), In at 2.07 Å (6 O), In at 2.13 Å (6 O)", "moved_from_there_Å": 0.47, "initial-state_shift_in_r²SCAN_eV": 0.8, "of_which_the_change_from_the_perfect_film_eV": 1.03, "absorption_in_the_perfect_film": {"cross-section_in_Mb_at_every_0.5_eV_from_528_eV": {"r²SCAN, whole hole": "0.00 0.00 0.00 0.00 0.01 0.04 0.13 0.31 0.55 0.75 0.93 1.01 0.86 0.71 0.68 0.66 0.58 0.48 0.46 0.55 0.66 0.64 0.58 0.52 0.55 0.61 0.58 0.50 0.48 0.48 0.45 0.40 0.37 0.33 0.31 0.29 0.28 0.28 0.30 0.30 0.32", "r²SCAN, half a hole": "0.00 0.00 0.00 0.01 0.04 0.09 0.20 0.36 0.50 0.68 0.94 1.05 1.00 0.91 0.85 0.77 0.65 0.55 0.60 0.73 0.76 0.72 0.66 0.64 0.72 0.77 0.68 0.61 0.60 0.58 0.54 0.50 0.45 0.41 0.36 0.33 0.32 0.33 0.32 0.33 0.36", "LAK, whole hole": "0.00 0.00 0.00 0.00 0.01 0.05 0.14 0.33 0.55 0.74 0.90 0.97 0.83 0.72 0.68 0.65 0.55 0.45 0.44 0.55 0.65 0.61 0.55 0.49 0.52 0.60 0.59 0.50 0.47 0.47 0.44 0.39 0.35 0.32 0.30 0.29 0.28 0.28 0.29 0.29 0.32"}, "peaks_in_eV_(and_Mb)": {"r²SCAN, whole hole": "533.4 (1.01), 538.1 (0.67), 540.6 (0.62)", "r²SCAN, half a hole": "533.5 (1.05), 537.8 (0.76), 540.4 (0.77)", "LAK, whole hole": "533.4 (0.98), 538.0 (0.65), 540.7 (0.61)"}, "edge_eV": {"r²SCAN, whole hole": 531.36, "r²SCAN, half a hole": 531.16, "LAK, whole hole": 531.31}, "mean_energy_eV": {"r²SCAN, whole hole": 538.26, "r²SCAN, half a hole": 538.38, "LAK, whole hole": 538.24}}, "absorption_with_the_defect": {"cross-section_in_Mb_at_every_0.5_eV_from_528_eV": {"r²SCAN, whole hole": "0.00 0.00 0.00 0.00 0.00 0.00 0.00 0.01 0.02 0.07 0.17 0.34 0.54 0.69 0.75 0.76 0.73 0.87 1.19 1.25 1.03 0.89 0.87 0.80 0.76 0.71 0.66 0.61 0.58 0.51 0.43 0.37 0.38 0.43 0.46 0.45 0.38 0.35 0.35 0.37 0.39", "r²SCAN, half a hole": "0.00 0.00 0.00 0.00 0.00 0.00 0.00 0.02 0.05 0.10 0.21 0.34 0.50 0.69 0.74 0.71 0.69 0.64 0.60 0.64 0.77 0.94 1.15 1.18 1.10 1.06 1.00 0.95 0.88 0.74 0.56 0.47 0.47 0.51 0.52 0.50 0.46 0.45 0.46 0.45 0.43", "LAK, whole hole": "0.00 0.00 0.00 0.00 0.00 0.00 0.00 0.00 0.02 0.06 0.15 0.31 0.49 0.65 0.73 0.78 0.80 0.95 1.28 1.29 0.98 0.77 0.77 0.74 0.72 0.69 0.64 0.59 0.56 0.51 0.44 0.38 0.37 0.42 0.45 0.45 0.40 0.35 0.35 0.37 0.39"}, "peaks_in_eV_(and_Mb)": {"r²SCAN, whole hole": "537.3 (1.27), 545.1 (0.47)", "r²SCAN, half a hole": "534.9 (0.75), 539.3 (1.19), 544.9 (0.52)", "LAK, whole hole": "537.2 (1.34), 545.2 (0.46)"}, "edge_eV": {"r²SCAN, whole hole": 533.25, "r²SCAN, half a hole": 533.17, "LAK, whole hole": 533.34}, "mean_energy_eV": {"r²SCAN, whole hole": 539.53, "r²SCAN, half a hole": 540.08, "LAK, whole hole": 539.54}}, "change_from_the_perfect_film_eV": {"edge": {"r²SCAN, whole hole": 1.9, "r²SCAN, half a hole": 2.01, "LAK, whole hole": 2.03}, "mean energy": {"r²SCAN, whole hole": 1.27, "r²SCAN, half a hole": 1.69, "LAK, whole hole": 1.29}}, "run_times": ["r²SCAN ground state, with core levels and field gradients, in VASP, 2 runs (174 to 175 atoms): 475 to 619 s each on 16 vCPUs (Intel Xeon).", "r²SCAN single point with a core hole, and its absorption at that density, in VASP, 2 runs (174 to 175 atoms): 2,140 to 2,610 s each on 16 vCPUs (AMD EPYC).", "r²SCAN single point with half a core hole, and its absorption at that density, in VASP, 2 runs (174 to 175 atoms): 2,350 to 3,241 s each on 16 vCPUs (AMD EPYC).", "LAK single point with a core hole, and its absorption at that density, in VASP, 2 runs (174 to 175 atoms): 1,814 to 2,202 s each on 16 vCPUs (Intel Xeon).", "LAK ground state, with core levels and field gradients, in VASP, 2 runs (174 to 175 atoms): 769 to 956 s each on 16 vCPUs (AMD EPYC, Intel Xeon)."]}